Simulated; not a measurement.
{"formula": "SrCN2", "space_group": "Pnma", "property": "point defect", "of": {"defect": "La on Sr's site"}, "method": {"name": "HSE06 supercell at one k-point, with the atoms held where r²SCAN left them after a search in PBEsol, and corrected for its size", "program": "VASP 6.6.1, with our DFT code for the band gap and the permittivities, and pydefect 0.10.1 for the correction"}, "notes": ["Charges from +1 to −1 were calculated, in a supercell of 64 atoms whose images lie 9.6 Å apart. There, at one mean-value k-point, away from Γ, VASP relaxed eleven defect structures with PBEsol, and then, with r²SCAN, the best at each charge that the defect held. A relaxation stops, often at its first step in the second functional, once it is predicted to gain under 4 meV more in the first or 8 meV in the second, and that gain is counted. One that runs out of steps may have up to 50 meV left. The size correction (after Kumagai and Oba) uses a static permittivity of 6.3 to 8.7 by axis.", "Where La has a partly filled d or f shell, its levels are less sure, since its structures and spins come from semilocal functionals, and a hybrid too can misplace such a shell.", "This La has its usual valence at a charge of +1, so at −1 the last electrons may be trapped on the host's atoms beside it. Only the nearest neighbours are listed, so longer bonds may be left out.", "The remaining notes are on the crystal's structure and ground state.", "The gap in r²SCAN is typically 20 to 30% too narrow, by our tests."], "caution": "Some of these results are doubtful; see the notes after them.", "structure": {"cell": {"a": 12.448, "b": 3.966, "c": 5.401}, "sites": [["Sr", "4c", 0.1308, 0.25, 0.1131], ["C", "4c", 0.377, 0.25, 0.1143], ["N", "4c", 0.3274, 0.25, 0.9168], ["N", "4c", 0.4234, 0.25, 0.3151]], "relaxed_in": "r²SCAN", "starting_structure": "a calculated one from the Materials Project"}, "values": {"host_band_gap_eV": 4.84, "stable_charges": null, "transition_levels": [{"charges": "+1/-1", "above_valence_band_eV": null, "below_conduction_band_eV": null}]}, "ground_state": {"method": "r²SCAN", "program": "our DFT code", "energy_above_hull_meV_per_atom": 0, "magnetic_order": "none"}, "notes_on_the_results": {"notes": ["VASP then ran HSE06 on three of the defect's structures and on the perfect cell, with the atoms held. Those are the states that were stable in r²SCAN or might become so, with any other spin that lay lowest in PBEsol but that neither of the two could hold, and the hybrid hasn't tested any other charge. The valence-band top is the perfect cell's highest level, moved by r²SCAN's step from its k-point to the true top, and the gap of 4.8 eV is HSE06's by our DFT code.", "As the Fermi level rises through the gap, the defect's charge seems to go from +1 to −1. (+1/−1) isn't settled: at a charge of 0, the study in r²SCAN, with self-interaction taken out, traps its electron, and the hybrid binds it less than that study does, and by under 0.6 eV if at all, on a structure from that study. Whatever that state's energy, the charges +1 and −1 cross 4.17 eV above the valence-band top and 0.67 eV below the conduction-band bottom, so the donor level is at least that deep. The charge of −1 may not be stable at all, since the state at a charge of 0 may lie lower.", "Counting from the valence-band top, the study from r²SCAN's energies, in the same gap, has (+1/0) at 3.37 eV; (0/−1) unsettled at 4.75 eV. That study's energy at a charge of 0 isn't plain r²SCAN's, whose self-interaction tends to spread a carrier. The trapped electron's energy is taken from its orbital, as calculated in the same structure without that carrier. Not all of that study's levels are settled.", "At a charge of +1, it has 6 N at 2.51 to 2.58 Å and 1 C at 3.02 Å, where Sr had 6 N at 2.61 to 2.67 Å and 1 C at 3.06 Å. At a charge of −1, it has 6 N at 2.35 to 2.79 Å and 2 C at 2.59 to 3.12 Å, where Sr had 6 N at 2.61 to 2.67 Å and 1 C at 3.06 Å, and lies 0.4 Å off the site.", "With self-interaction taken out, the study in r²SCAN traps an electron 1.47 eV from the conduction-band bottom, at a charge of 0. Methods can differ by half an eV or more on such a carrier, even on one structure.", "These further numbers aren't settled. A state at a charge of 0 isn't counted, since a carrier is bound less than in r²SCAN with its self-interaction taken out. If it is counted, then by HSE06's own states, at +1, 0 and −1, the metastable (+1/0) lies 0.59 eV below the conduction-band bottom.", "HSE06 often makes so wide a gap too narrow, by a few tenths of an eV or, in the widest, by over 2 eV, so levels may lie further from one edge or both than is given, and one just inside the true gap may be missed."], "on_the_method": {"known_error": "Twenty donors' levels were 0.13 eV from measured ones on average, but the eight deeper than 0.1 eV were 0.3 off and the worst 1.2."}}, "run_times": {"this_property": ["Our DFT code, r²SCAN single point (16 atoms, 40 k-points): 4 s on 4 vCPUs (Intel Xeon 6975P-C).", "Our DFT code, HSE06 single point with band energies (16 atoms, 30 k-points, bands at 4 k-points): 36 s on 16 vCPUs (AMD EPYC).", "Our DFT code, r²SCAN single point with band energies (16 atoms, 72 k-points, bands at 4 k-points): 8 s on 4 vCPUs (AMD EPYC 9R45).", "Our DFT code, r²SCAN DFPT Γ-point phonons, permittivity and Born charges with their ground state (16 atoms, 40 k-points, further k-points of its own for the field's response): 26 s on 16 vCPUs (AMD EPYC).", "pydefect, finite-size charge corrections, 20 runs: 2 to 3 s each on 4 vCPUs, summing to 50 s.", "Its runs, timed or not, include those on the perfect crystal, and the semilocal search for the defect's structures."]}}